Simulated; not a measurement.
{"material": "amorphous Zr₉₁Hf₉ oxide", "nominal_atomic_percent": {"Hf": 3.0, "O": 66.67, "Zr": 30.33}, "how_its_cells_were_made": "The learned potential PET-MAD-S 1.6 cooled 6 melts of about 99 atoms (starting temperature 3600 to 4200 K) at 78 to 280 K/ps, with its pressure corrected to DFT's, to 45% of their starting temperature, and then to 300 K in a few ps. VASP, in r²SCAN+rVV10 without spin, then relaxed each glass's atoms and volume at 0 K. Springs kept the hot anions from pairing. So fast a quench leaves more disorder than a real glass has, and the composition may really crystallise or unmix.", "cell": "Number 3 of 6. One cell's values scatter about the glass's.", "atoms_in_the_cell": {"Hf": 3, "O": 66, "Zr": 30}, "structure": {"method": "A learned potential's quench, last relaxed in r²SCAN+rVV10 by our DFT code.", "cubic_cell_side_angstrom": 10.612, "positions_angstrom": {"Hf": [[10.49, 7.45, 5.97], [9.9, 7.27, 2.69], [8.13, 3.98, 2.06]], "O": [[7.19, 2.2, 1.99], [9.55, 5.77, 6.9], [4.46, 7.65, 6.97], [7.86, 1.06, 5.57], [6.08, 0.73, 7.87], [2.87, 4.06, 4.15], [6.37, 4.83, 1.65], [7.48, 7.95, 0.5], [7.19, 0.07, 3.22], [1.44, 6.22, 5.21], [4.94, 4.85, 8.06], [3.83, 8.47, 4.16], [7.65, 6.02, 9.1], [0.89, 5.78, 2.72], [7.52, 3.54, 7.22], [7.28, 3.91, 4.01], [0.69, 7.15, 7.82], [8.31, 8.5, 2.85], [9.16, 0.21, 0.83], [6.74, 9.24, 5.67], [5.53, 8.79, 2.01], [9.93, 3.35, 8.14], [10.45, 7.98, 0.81], [10.01, 3.59, 2.72], [1.52, 3.06, 1.51], [8.89, 0.83, 8.25], [3.96, 3.73, 0.21], [6.06, 0.33, 0.3], [9.06, 5.82, 1.46], [3.33, 10.08, 7.92], [9.57, 3.61, 5.34], [1.41, 3.81, 6.38], [5.2, 3.38, 5.49], [8.93, 9.05, 9.04], [3.51, 9.66, 0.29], [1.95, 0.23, 2.92], [3.66, 1.35, 1.47], [4.25, 1.59, 9.54], [4.95, 2.96, 2.83], [1.61, 3.99, 9.67], [3.29, 7.58, 9.41], [3.61, 2.69, 7.37], [1.49, 8.95, 6.09], [6.23, 8.81, 8.66], [2.32, 8.29, 2.2], [4.2, 5.97, 5.05], [2.62, 5.63, 7.83], [1.23, 1.39, 8.86], [6.74, 6.42, 6.45], [9.22, 3.38, 0.34], [0.0, 8.57, 4.11], [0.41, 0.92, 6.35], [0.96, 0.77, 0.57], [9.33, 6.26, 4.44], [9.17, 9.02, 6.31], [1.88, 6.15, 0.34], [6.37, 6.56, 3.69], [4.12, 6.03, 2.38], [5.21, 6.35, 10.32], [9.9, 0.42, 3.73], [4.74, 0.64, 3.71], [2.79, 0.9, 5.28], [1.07, 9.25, 9.28], [6.6, 3.09, 9.7], [1.05, 2.24, 3.95], [10.08, 5.5, 9.69]], "Zr": [[3.1, 2.03, 3.47], [7.44, 9.89, 1.36], [5.98, 6.86, 1.5], [2.71, 6.79, 3.58], [7.61, 9.92, 7.55], [8.09, 5.09, 5.65], [8.48, 9.72, 4.46], [3.4, 5.37, 9.81], [9.05, 7.31, 10.02], [4.82, 10.22, 9.36], [8.39, 4.07, 9.19], [0.41, 4.71, 0.86], [5.47, 7.76, 5.17], [2.54, 8.1, 7.62], [2.38, 1.13, 7.22], [10.31, 0.06, 9.64], [0.64, 5.0, 7.96], [5.43, 2.39, 0.75], [5.66, 2.75, 7.86], [1.93, 8.24, 0.2], [1.06, 10.44, 4.71], [5.24, 4.76, 3.68], [3.82, 9.84, 2.34], [5.85, 6.71, 8.3], [0.05, 1.55, 2.19], [9.38, 2.06, 6.62], [2.38, 2.15, 10.46], [3.4, 4.45, 6.28], [0.66, 4.23, 4.36], [6.41, 1.76, 3.99]]}}, "density": {"method": "The volume that VASP's r²SCAN+rVV10 gave after the learned potential's quench.", "known_error": "It was 4% from the measured density (root mean square) in 45 oxide glasses and dense films.", "g_per_cm3": 6.01}, "thermal_conductivity": {"method": "Calculated by the harmonic theory of Allen and Feldman, in r²SCAN+rVV10 without spin, by our plane-wave PAW DFT code. That relaxed the cell's atoms again at its volume, to 0.003 eV/Å, and found its force constants by perturbation theory, at 500 eV and Γ. They were interpolated to 4×4×4 wavevectors, with the long-ranged forces of the Born charges. A mode's diffusivity sums its couplings to the others by the heat flux, and we gave that sum's delta function a Gaussian's standard deviation of 1.2 meV, which is four spacings of the lower half of the modes. The modes have Bose–Einstein statistics, and the structure is frozen at every temperature. Anharmonicity, the long free paths of sound waves, any electrons' heat and a film's interfaces are left out.", "known_error": "It usually reads low, and it failed its check on films. For about 55 bulk oxide glasses at room temperature, it gave a median 0.8 of the measured value, and 0.65 to 1.1 for eight in ten. About a quarter of those were measured as diffusivities, which we multiplied by our own heat capacities. For 19 oxide and nitride films the median was 0.8 too, but that range was 0.5 to 1.6, and it predicted the changes between one laboratory's films no better than assuming none. In–Zn and In–Ga–Zn oxides read 0.45 to 0.75, and no oxide of Hf or Zr could be checked. Other temperatures are nearly unchecked, and the cold values can be much lower still, as Si₃N₄'s was at 100 K.", "at_300_k_w_per_m_k": 1.09, "along_x_y_and_z_at_300_k_w_per_m_k": [1.13, 1.04, 1.11], "by_temperature_w_per_m_k": {"100 K": 0.506, "150 K": 0.737, "200 K": 0.902, "250 K": 1.02, "300 K": 1.09, "400 K": 1.19, "500 K": 1.24, "600 K": 1.27}}, "dielectric_response": {"method": "Perturbation theory in r²SCAN+rVV10 by our DFT code, on a shifted 2×2×2 mesh, with the ions' part from the harmonic modes at Γ. One soft mode can dominate that part in a cell.", "known_error": "These weren't themselves checked against measurements. In 356 oxide cells both constants were a median 2% above those of a method in VASP, whose static constant erred by about 25% against measured oxides. That one was 1.6 to 1.8 times too high for five of nine films with much La or Zr, and only 0.4 to 0.6 of the four highest measured constants, those of Nb₂O₅, SrTa₂O₆, LaLuO₃ and a bismuth borate.", "electronic_dielectric_constant": 4.86, "static_dielectric_constant": 26.1, "mean_born_charges_e": {"Hf": 5.15, "O": -2.63, "Zr": 5.27}}, "notes_on_the_results": {"remarks": ["1 of the 6 melts showed Bragg peaks at first, and ended amorphous only when cooled again, faster."]}, "run_times": ["r²SCAN+rVV10 relaxation, perturbation theory with a field and Allen–Feldman sums in our DFT code (99 atoms): 588 s on 16 vCPUs (AMD EPYC)."]}